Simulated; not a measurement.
{"formula": "Pu2ClF4", "space_group": "R-3m", "property": "relaxed structure and formation energy", "method": {"name": "r²SCAN", "program": "dft", "known_error": "On compounds of Pa to Cm in our tests, with or without rVV10, it missed over 50 measured formation enthalpies by 0.07 to 0.08 eV per atom and 147 volumes by 2.2% on average."}, "notes": ["A learned potential took the relaxation's first steps, and DFT finished it. No distortion of lower symmetry was looked for, except any that an order of spins or orbitals brings, so the crystal may be unstable against one.", "The values with spin–orbit coupling rest on a further run, with no atom moved and the spins started along c. All the others leave it out. With Pa to Cm we haven't tested the coupling's effect on the formation energy against measurement, and it can differ much between functionals and between programs.", "The hull is built from a list of measured and predicted phases of these elements, in the same method. Most of those were relaxed by a learned potential and then loosely by DFT, which in a few left the potential's cell as it was.", "In our tests the cohesive energies of Th to Cm missed by up to 1 eV per atom.", "The density takes Pu's mass number as 244.", "A label such as F1 counts that element's sites, in the structure's order.", "The formation energy is relative to distorted δ-Pu (not its usual form, antiferromagnetic in r²SCAN, unlike the real metal), Cl₂ molecules and F₂ molecules.", "Our list of phases has no other structure of this formula, so none was compared.", "A partly filled 5f shell has several states in r²SCAN, and a calculation can end in one that is up to 0.1 eV per atom above the lowest, with another gap and another ranking of the magnetic orders. In our tests, r²SCAN's volumes for metals with moments on plutonium ran from 6% too small to 10% too large.", "The moments on plutonium are the spins alone, without the orbital moment, which opposes the spin and is usually as large or larger. The real moments on plutonium, and their order, may be quite different, and in many such metals they vanish. With five 5f electrons plutonium's real moment is about 1 μB at most, and with six it is zero, so a larger spin here doesn't mean a larger real moment.", "Plutonium has no stable isotope, so this crystal is radioactive.", "Without a U, r²SCAN can turn an insulating oxide or halide with moments into a metal.", "r²SCAN can give a metal moments that are too large, or that the real one lacks, and can choose the wrong order."], "caution": "Some of these results are doubtful; see the notes after them.", "values": {"formation_energy_eV_per_atom": -3.714, "energy_above_hull_meV_per_atom": 0, "cohesive_energy_eV_per_atom": 5.33, "band_gap_eV": 0.0, "states_at_fermi_level_per_eV_per_atom": 1.09, "unenhanced_sommerfeld_coefficient_mJ_per_K2_per_mol_of_atoms": 2.58, "density_g_per_cm3": 8.64, "volume_Å3_per_atom": 16.46, "magnetic_order": "ferromagnetic", "kind_of_order_is_decided_in_this_method": false, "net_moment_μB_per_formula_unit": 11.0, "formation_energy_with_spin_orbit_eV_per_atom": -3.642, "band_gap_with_spin_orbit_eV": 0.0, "states_at_fermi_level_with_spin_orbit_per_eV_per_atom": 1.26, "dimensions_of_bonding": 3, "is_polar": false, "nearest_neighbours_Å": {"Pu–F": 2.4, "Cl–F": 3.14}, "neighbours": {"Pu": "7 F (3 at 2.40, 1 at 2.41 and 3 at 2.60 Å) and 3 Cl at 3.22 Å", "Cl": "8 F (6 at 3.14 and 2 at 3.15 Å) and 6 Pu at 3.22 Å", "F1": "4 Pu (1 at 2.41 and 3 at 2.60 Å)", "F2": "3 Pu at 2.40 Å"}, "lowest_mixture_of_other_formulas": [{"formula": "PuF3", "space_group": "P6_3cm", "share_of_atoms": 0.762, "formation_energy_eV_per_atom": -4.194, "structure_is_by_analogy": true}, {"formula": "Pu2Cl5", "space_group": "C2/c", "share_of_atoms": 0.2, "formation_energy_eV_per_atom": -2.467, "structure_is_from": "OQMD"}, {"formula": "Pu", "space_group": "C2/m", "share_of_atoms": 0.038, "formation_energy_eV_per_atom": -0.025, "lies_below_the_elements_reference": true, "structure_is_from": "the Materials Project"}], "energy_above_that_mixture_meV_per_atom": -25}, "structure": {"cell": {"a": 4.157, "c": 23.106}, "sites": [["Pu", "6c", 0, 0, 0.2406], ["Cl", "3a", 0, 0, 0], ["F", "6c", 0, 0, 0.1364], ["F", "6c", 0, 0, 0.4207]], "relaxed_in": "r²SCAN", "before_relaxation": {"source": "a calculated one from the Alexandria database", "space_group": "R-3m", "cell": {"a": 4.18, "c": 23.328}, "sites": [["Pu", "6c", 0, 0, 0.2409], ["Cl", "3a", 0, 0, 0], ["F", "6c", 0, 0, 0.1373], ["F", "6c", 0, 0, 0.4199]]}}, "notes_on_the_results": {"notes": ["The states at the Fermi level are averaged over about 0.1 eV. Its bands overlap so little that this average may be what gives it most of them, so they and the Sommerfeld coefficient are only rough.", "Through its 3 Cl and 7 F, Pu shares faces with 6 Pu, edges with 6 Pu, and corners with 3 Pu.", "The relaxed crystal is itself among the listed phases, one from Alexandria.", "The magnetic order is undecided, since the lowest states are too close to rank with confidence.", "A distortion to a lower symmetry strains the crystal by up to 0.9% and shifts atoms by up to 0.05 Å, which is averaged out in the structure that is given. Before that averaging, Pu has 7 F at 2.39 to 2.62 Å.", "Any gap is under 0.05 eV, as the valence and conduction bands touch or nearly do. They are at most 0.01 eV apart. DFT can miss strong correlation in the 5f bands of plutonium, so the real states at the Fermi level may be quite different.", "Spin–orbit coupling's change in the states at the Fermi level is so large that it may come from a sharp peak in the density of states, and is then unreliable."]}, "run_times": {"relaxation_and_ground_state": ["The learned potential PET-OMat, first guess at the structure, which DFT may not use (7 atoms): 7 s on 4 vCPUs (Intel Xeon).", "r²SCAN single point, 25 runs (spin-polarised): from 14 s (7 atoms, 196 k-points, light settings) to 4.5 min (14 atoms, 432 k-points) on 4 vCPUs, summing to 31 min.", "r²SCAN single point (28 atoms, 216 k-points, spin-polarised): 3.5 min on 16 vCPUs (Intel Xeon).", "r²SCAN relaxation, 4 runs (spin-polarised): from 2.7 min (7 atoms, 392 k-points, 6 steps) to 8.7 min (14 atoms, 200 k-points, 6 steps) on 4 vCPUs, summing to 23 min.", "r²SCAN single point with band energies (7 atoms, 768 k-points, bands at 502 k-points, spin-polarised): 2.6 min on 4 vCPUs (AMD EPYC 9R45).", "r²SCAN single point with band energies (7 atoms, 768 k-points, bands at 21 k-points, spin-polarised): 55 s on 16 vCPUs (Intel Xeon 6975P-C).", "r²SCAN single point with density of states (7 atoms, 192 k-points, 1,536-point k-mesh for the density of states, spin-polarised): 52 s on 4 vCPUs (AMD EPYC).", "r²SCAN+SOC single point with density of states (7 atoms, 192 k-points, 1,536-point k-mesh for the density of states): 30 min on 4 vCPUs (Intel Xeon Platinum 8175M).", "Together these used 7.1 vCPU-hours."]}}